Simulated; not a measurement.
{"formula": "Fe3(PO4)2", "space_group": "P2_1/c", "property": "Bader charges", "method": {"name": "r²SCAN+U (U = 2.5 eV on Fe), with Bader's analysis of the density", "program": "our DFT code", "known_error": "In our tests on over 100 crystals, our DFT code's and VASP's mean charges of an element differed by 0.01 e in the median, and by about 0.3 e at most, in perchlorates, where our DFT code's match a calculation with all the electrons."}, "notes": ["A Bader charge is not an oxidation state: in a salt it's usually smaller, and in an alloy it also counts how the atoms share the space.", "Our own script averages the atoms' charges, and gives any maximum of the density on a bond between two like atoms of a non-metal or metalloid to those atoms.", "The remaining notes are on the crystal's structure and ground state.", "A real form can lie above another if it is made at high pressure or temperature. DFT can also misrank two forms, as r²SCAN puts rutile above anatase, and hcp Co above bcc.", "In our tests on oxides, the gap in r²SCAN with a U missed measured ones by 0.5 eV on average, and was about as often too wide as too narrow.", "r²SCAN+U can choose the wrong magnetic order, or give one to a crystal that really has none."], "caution": "The crystal's structure or ground state is in some doubt; see the notes after the results.", "structure": {"cell": {"a": 8.893, "b": 11.179, "c": 6.181, "beta": 99.75}, "sites": [["Fe", "4e", 0.0717, 0.1169, 0.1283], ["Fe", "4e", 0.2749, 0.0859, 0.6677], ["Fe", "4e", 0.3621, 0.6931, 0.6179], ["P", "4e", 0.0939, 0.6348, 0.891], ["P", "4e", 0.3966, 0.0877, 0.1946], ["O", "4e", 0.0561, 0.2057, 0.6079], ["O", "4e", 0.0746, 0.5617, 0.6746], ["O", "4e", 0.1317, 0.5607, 0.0982], ["O", "4e", 0.2254, 0.7235, 0.8739], ["O", "4e", 0.2747, 0.0878, 0.9832], ["O", "4e", 0.3023, 0.126, 0.3704], ["O", "4e", 0.4663, 0.5385, 0.7378], ["O", "4e", 0.479, 0.6791, 0.3257]], "relaxed_in": "r²SCAN+U (U = 2.5 eV on Fe)", "starting_structure": "a measured one from the Crystallography Open Database"}, "values": {"mean_charges_e": {"Fe": 1.53, "P": 3.88, "O": -1.54}, "mean_basin_volumes_Å3": {"Fe": 11.0, "P": 2.7, "O": 14.1}}, "ground_state": {"method": "r²SCAN+U", "program": "our DFT code", "energy_above_hull_meV_per_atom": 15, "magnetic_order": "ferrimagnetic"}, "notes_on_the_results": {"notes": ["The remaining notes are on the crystal's structure and ground state.", "The crystal lies 15 meV per atom above another structure of this formula, a measured one (COD 9017503) in space group P2_1/c too but with its atoms arranged differently.", "Its opposed Fe moments are equal, as in an antiferromagnet, and it counts as ferrimagnetic only because no symmetry relates their sites."]}, "run_times": {"this_property": ["Our DFT code, r²SCAN+U single point with Bader charges (52 atoms, 72 k-points, spin-polarised): 4.2 min on 16 vCPUs (AMD EPYC)."]}}